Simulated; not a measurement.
{"formula": "Hf2WB6", "space_group": "P6/mmm", "property": "electric field gradients and quadrupole couplings", "method": {"name": "r²SCAN", "program": "dft", "known_error": "In our tests on 74 crystals, none a known magnet or with a U, 83 quadrupole couplings lay typically 10% from the measured ones, but small ones can be far off, and in four salts with nearly degenerate d orbitals Fe's Mössbauer splittings were mostly 1.6 to 3 times too large."}, "notes": ["The gradients are for atoms at rest. Vzz is the tensor's principal value of largest size. A coupling is the size of eQVzz/h, for the isotope's tabulated quadrupole moment Q (Stone, IAEA, INDC(NDS)-0833, 2021).", "Spin–orbit coupling is left out, which can move the gradients at and beside Hf and W. In our tests it moved some heavy elements' by next to nothing, and Bi's in Bi₂Se₃ by over half.", "We haven't compared a gradient at W with measurement, so the known error doesn't cover it.", "The gradients are those of the magnetic state, whose order, uneven filling of the orbitals or slight distortion can give a site a gradient or an asymmetry that the structure's symmetry forbids. Where it makes a site's atoms differ, the largest is given. An NQR line leaves out the hyperfine field of that order, which would split it.", "The remaining notes are on the crystal's structure and ground state.", "The magnetic orders were compared without spin–orbit coupling, which is strong on W, and can change which is lowest."], "caution": "Some of these results are doubtful; see the notes after them.", "structure": {"cell": {"a": 5.345, "c": 3.443}, "sites": [["Hf", "2c", "1/3", "2/3", 0], ["W", "1a", 0, 0, 0], ["B", "6k", 0.3298, 0, 0.5]], "relaxed_in": "r²SCAN", "starting_structure": "a calculated one from the Alexandria database"}, "values": {"sites": {"Hf": {"Vzz_1e21_V_per_m2": 9.84, "asymmetry": 0.0, "isotope": "177Hf", "quadrupole_coupling_size_MHz": 802, "highest_NQR_line_MHz": 172}, "W": {"Vzz_1e21_V_per_m2": 4.41, "asymmetry": 0.0}, "B": {"Vzz_1e21_V_per_m2": -0.38, "asymmetry": 0.14, "Vzz_axis": "at right angles to c", "isotope": "11B", "quadrupole_coupling_size_MHz": 0.369, "highest_NQR_line_MHz": 0.185}}}, "ground_state": {"method": "r²SCAN", "program": "dft", "energy_above_hull_meV_per_atom": 106, "magnetic_order": "ferromagnetic", "kind_of_order_is_decided_in_this_method": false}, "notes_on_the_results": {"notes": ["Among the atoms of B, Vzz lies along 3 different directions.", "By Löwdin's projections, B's p orbital along the axis of Vzz holds 0.87 electrons, and the two across it 0.87 each on average. These counts move charge from anions to cations, so they compare only between sites with like neighbours, and to about 0.03 electron. In our tests an imbalance of under 0.2 electron followed the gradient poorly.", "At Hf and W, a coarser mesh of k-points may change the gradient by up to a quarter, or by 0.04 × 10²¹ V/m² where it is small.", "The remaining notes are on the crystal's structure and ground state.", "The magnetic order is undecided, since the lowest states are too close to rank with confidence. DFT often gives a metal weak moments that the real one lacks, so this one's may not be real."]}, "run_times": {"this_property": ["r²SCAN single point with electric field gradients, 3 runs (9 atoms, spin-polarised): from 25 s (2,736 k-points) to 54 s (5,400 k-points) on 16 vCPUs (AMD EPYC), summing to 2.2 min.", "r²SCAN single point (9 atoms, 1,400 k-points, spin-polarised): 66 s on 4 vCPUs (Intel Xeon).", "Together these used 39 vCPU-minutes."]}}